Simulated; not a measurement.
{"formula": "FrCl5", "space_group": "C2/m", "property": "relaxed structure and formation energy", "method": {"name": "r²SCAN+rVV10", "program": "dft", "known_error": "On compounds with a large volume per atom in our tests, it missed measured formation enthalpies by 0.06 eV per atom and volumes by 1.7% on average."}, "notes": ["DFT took every step of the relaxation. No distortion of lower symmetry was looked for, except any that an order of spins or orbitals brings, so the crystal may be unstable against one.", "The values with spin–orbit coupling rest on a further run, with no atom moved. All the others leave it out.", "The hull is built from a list of measured and predicted phases of these elements, in the same method. Most of those were relaxed by a learned potential and then loosely by DFT, which in a few left the potential's cell as it was.", "A label such as Cl1 counts that element's sites, in the structure's order.", "The formation energy is relative to bcc Fr (a calculated form, as the solid has never been made) and Cl₂ molecules.", "Nearly all the compounds of Fr from which the hull is built are copies of like elements' compounds, so a missing competing phase is likelier than usual.", "DFT overbinds the Cl₃⁻ ion. In our test of the free ion, Cl⁻ and Cl₂ bind by 1.07 eV in CCSD(T), but by 1.50 in r²SCAN and 1.29 in HSE06. So a crystal that holds it can seem more stable than it is, by about that difference for each ion. In our tests on three salts of Br₃⁻ and I₃⁻, which are measured from the solid halogens, r²SCAN and HSE06 differed by under 0.1 eV, against 0.6 to 0.7 for those of F₃⁻.", "Francium has no stable isotope, so this crystal is radioactive.", "The gap of a halide in r²SCAN+rVV10 is typically 25 to 35% too narrow, by our tests."], "values": {"formation_energy_eV_per_atom": -0.95, "energy_above_hull_meV_per_atom": 0, "band_gap_eV": 2.5, "gap_is_direct": false, "least_direct_gap_eV": 2.65, "density_g_per_cm3": 3.6, "volume_Å3_per_atom": 30.76, "magnetic_order": "none", "formation_energy_with_spin_orbit_eV_per_atom": -0.95, "band_gap_with_spin_orbit_eV": 2.5, "least_direct_gap_with_spin_orbit_eV": 2.64, "dimensions_of_bonding": 3, "is_polar": false, "nearest_neighbours_Å": {"Cl–Cl": 2.06, "Fr–Cl": 3.58}, "neighbours": {"Fr": "12 Cl at 3.58 to 4.16 Å [4 more Cl at 4.35 Å]", "Cl1": "2 Cl at 2.29 Å (180° apart) and 2 Fr at 3.71 Å", "Cl2": "1 Cl at 2.29 Å and 3 Fr (1 at 3.58 and 2 at 3.70 Å)", "Cl3": "1 Cl at 2.06 Å and 2 Fr at 3.84 and 4.16 Å"}, "lowest_mixture_of_other_formulas": [{"formula": "FrCl3", "space_group": "Pnma", "share_of_atoms": 0.667, "formation_energy_eV_per_atom": -1.294, "structure_is_by_analogy": true}, {"formula": "Cl2", "space_group": "Cmce", "share_of_atoms": 0.333, "formation_energy_eV_per_atom": -0.207, "structure_is_from": "the Materials Project"}], "energy_above_that_mixture_meV_per_atom": -18}, "structure": {"cell": {"a": 9.264, "b": 6.651, "c": 7.422, "beta": 126.18}, "sites": [["Fr", "2a", 0, 0, 0], ["Cl", "2c", 0, 0, 0.5], ["Cl", "4i", 0.285, 0, 0.8228], ["Cl", "4i", 0.4443, 0, 0.5856]], "relaxed_in": "r²SCAN+rVV10", "before_relaxation": {"source": "a guess, made by putting other elements into another crystal's structure, with its cell estimated from like compounds, by learned potentials and a fit to DFT's volumes", "space_group": "Cm", "cell": {"a": 9.811, "b": 5.958, "c": 8.433, "beta": 104.97}, "sites": [["Fr", "2a", 0, 0, 0], ["Cl", "2a", 0.1833, 0, 0.6412], ["Cl", "2a", 0.2855, 0, 0.3685], ["Cl", "2a", 0.3781, 0, 0.1751], ["Cl", "2a", 0.4047, 0, 0.7883], ["Cl", "2a", 0.642, 0, 0.9558]]}}, "notes_on_the_results": {"notes": ["The crystal's relaxation began in space group Cm with 6 atoms in the primitive cell, and ended within 0.03 Å of the higher symmetry of space group C2/m.", "The crystal's strongest bonds, judged by their lengths, formed layers before its relaxation, and now form a three-dimensional network. A bond that joins them, Cl–Cl, has shortened from 6.76 to 2.29 Å.", "No other structure of this formula was found to lie lower.", "No moments survive from a start with parallel spins.", "The band gap is indirect, from the zone-boundary point k = (0.5, 0.5, −0.5) to the zone-boundary point k = (0, 0, 0.5). The least direct gap lies at a point near k = (0.77, 0, −0.3). Here k is in the reciprocal axes of the conventional cell."]}, "run_times": {"relaxation_and_ground_state": ["The learned potential PET-MAD, first guess at the structure, which DFT may not use (6 atoms): 17 s on 4 vCPUs (AMD EPYC).", "r²SCAN+rVV10 single point, 4 runs (6 atoms): from 38 s (36 k-points) to 1.7 min (48 k-points, spin-polarised) on 4 vCPUs (Intel Xeon), summing to 4.8 min.", "r²SCAN+rVV10 relaxation, 3 runs (6 atoms): from 90 s (36 k-points, 4 steps) to 7.1 min (48 k-points, 13 steps) on 4 vCPUs (Intel Xeon), summing to 11 min.", "r²SCAN+rVV10 relaxation (6 atoms, 245 k-points, 2 steps): 30 s on 16 vCPUs (Intel Xeon).", "r²SCAN+rVV10 relaxation, unconverged (6 atoms, 30 k-points, 40 steps): 19 min on 4 vCPUs (Intel Xeon).", "r²SCAN+rVV10 single point with band energies, 3 runs (6 atoms, 48 k-points): from 45 s (bands at 51 k-points) to 53 s (bands at 120 k-points) on 4 vCPUs (Intel Xeon), summing to 2.5 min.", "r²SCAN+rVV10+SOC single point with band energies (6 atoms, 36 k-points, bands at 11 k-points): 26 s on 16 vCPUs (Intel Xeon).", "Together these used 2.8 vCPU-hours."]}}